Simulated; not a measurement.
{"material": "amorphous SiO₂/largely crystalline HfO₂ with an oxide layer of 75% Ho and 25% Ba", "family": "dipole layers between amorphous silica and largely crystalline hafnia", "design": {"dopant": "Ba", "codopant": "Ho", "share": 75}, "added_cations_1e14_per_cm2": {"Ba": 1.81, "Ho": 5.44}, "method": "Learned potentials made this structure. NEP89 quenched the two films, and PET-MAD relaxed them, and then, with every mass set to 25 u, melted the middle of the stack at 5000 K, held it at 3200 K for 4.5 ps, cooled it to 1400 K in 9 ps and then to 100 K, and relaxed it. r²SCAN in our DFT code at 500 eV (PAW, Γ point, dipole correction) then relaxed it for up to 12 steps, towards 0.12 eV/Å. Atoms tagged 0 stayed where the potentials put them, and those tagged 2 moved as one body. The undoped stacks' and crystalline oxides' values were calculated beforehand in our DFT code, with the same PAW files. A threshold shift is the vacuum step of a blank, which is the same stack with a layer of HfO₂, less this stack's. The learned potential is poor for open 4f shells, so it melted Y in place of Ho, and only the DFT relaxation tells the two apart. There Ho is trivalent, with its 4f electrons held in the core, so their levels are left out of the gap.", "check_against_measurements": "This method missed its check: for six elements, differences between mean shifts were 0.32 V off, where 0.25 was allowed and predicting no change gives 0.44. That supports a large change's direction, and not its size. The other quantities are unchecked. No measured shift was compared for Ba. No measured shift was compared for Ho.", "limits": "There is no silicon channel, gate metal or fixed charge, and the layer was put at the interface by hand. The potentials have no explicit long-range electrostatics. PET-MAD's energies favour large dipoles more than r²SCAN's do, so it probably exaggerates differences between layers. The slab's free faces can set its gap. The melt's height is fixed by an assumed volume for each oxide, which the added thickness mostly repeats.", "note": "This is one small glass. Its step scatters from glass to glass by 0.6 to 1.2 V, depending on the layer, so only the mean of many is a prediction. A state's shares are as our DFT code divides it among the atoms, and another division would give other shares.", "caution": "Some of these results are doubtful; see the notes after them.", "zero_of_the_shifts": "The blank only adds HfO₂ to HfO₂, which should shift nothing, yet its vacuum step lies 0.26 ± 0.05 V from that of the stack with no layer, for an unknown cause. So the zero of these shifts is unsure by about that much, and those from the blank were mostly more negative than the measured ones.", "threshold_shift_of_all_cells_V": {"mean": -0.553, "standard_error": 0.078, "cells": 128, "mean_from_the_stack_with_no_layer": -0.289}, "r2SCAN": {"vacuum_step_hafnia_less_silica_eV": -1.849, "slab_gap_eV": 4.45, "highest_filled_state_shares": {"O": 0.95, "Si": 0.03, "Hf": 0.0, "Ba": 0.0, "Ho": 0.02}, "lowest_empty_state_shares": {"O": 0.4, "Si": 0.0, "Hf": 0.6, "Ba": 0.0, "Ho": 0.0}, "threshold_shift_V": -0.047, "largest_force_left_eV_per_angstrom": 1.298, "dopants": {"Ba": {"effective_coordination_number": 7.22, "oxygen_bond_angstrom": 2.767, "share_of_its_oxygens_on_Si": 0.47, "share_of_its_oxygens_on_Hf": 0.47}, "Ho": {"effective_coordination_number": 5.24, "oxygen_bond_angstrom": 2.22, "share_of_its_oxygens_on_Si": 0.5, "share_of_its_oxygens_on_Hf": 0.46}}, "Si_O_Si_bridges": 41, "oxygens_on_one_Si": 14, "O_O_bonds": 0}, "structure_from_the_learned_potentials": {"cell_angstrom": [10.5, 10.5, 29.0], "elements": "O O O O Si Si O Si Si Si Si O O Si O O O O Si O O O Si O O O Si Si O Si Si Si Si O O O O Si O O O Si O Si O O O O Si O O O O O O Si Si O Si O O O O O Si O O O O Si O O Hf O O O O O O O O O O O O O O Hf O Hf O Hf O O Hf O O O O O Hf Hf O Hf O O O O O Hf O Hf Hf Hf O Hf O Hf O Hf O O O O O O Hf Hf Hf O Hf O O O Hf Hf Hf O O O O Hf Hf O O O Ba Ba O Ho O Ho O Ho Ho O Ho O O O O Ho O", "tags": "1110011010111111010010010010010001010111011110111000001101001110101001011121111211222112221122121211212122222221122212121212111222121121211211121111111111111111111", "positions_angstrom": [[3.689, 5.328, 15.144], [10.102, 9.541, 12.093], [1.057, 4.826, 14.521], [1.158, 9.436, 7.135], [10.282, 9.322, 7.941], [6.671, 7.46, 12.328], [3.737, 0.305, 13.451], [3.871, 9.848, 6.449], [0.137, 3.46, 14.52], [7.702, 5.45, 6.4], [4.241, 0.061, 9.268], [3.72, 6.956, 10.408], [1.252, 6.044, 10.683], [9.081, 8.716, 13.095], [2.117, 8.212, 12.022], [9.062, 3.894, 14.854], [6.388, 6.367, 6.201], [1.779, 1.239, 12.167], [8.786, 3.986, 8.793], [4.925, 8.612, 6.279], [10.237, 4.636, 9.017], [4.45, 1.598, 8.77], [5.206, 7.167, 6.962], [6.518, 0.998, 11.478], [5.641, 7.363, 8.527], [8.546, 9.056, 5.361], [2.476, 6.787, 11.465], [4.771, 2.083, 7.257], [7.656, 3.997, 5.666], [1.151, 4.744, 9.737], [1.164, 9.407, 5.523], [3.706, 4.853, 7.857], [9.131, 0.048, 5.764], [4.84, 4.958, 9.14], [3.899, 6.18, 6.921], [7.032, 3.813, 13.02], [9.299, 10.493, 7.393], [7.524, 3.284, 14.441], [3.574, 0.1, 10.724], [6.175, 7.355, 13.859], [9.624, 7.906, 7.48], [9.773, 10.257, 10.666], [10.078, 1.341, 10.825], [6.7, 10.116, 10.678], [5.753, 9.966, 9.388], [0.422, 7.996, 5.115], [8.239, 9.918, 10.274], [6.479, 3.644, 15.621], [5.13, 6.472, 9.81], [3.931, 3.467, 7.025], [6.352, 2.299, 7.125], [4.395, 0.877, 6.214], [0.125, 0.099, 5.057], [2.744, 9.601, 5.264], [1.939, 7.219, 14.854], [0.656, 2.27, 11.627], [9.46, 7.758, 5.845], [6.205, 8.967, 11.773], [7.792, 2.586, 6.471], [8.871, 6.288, 5.624], [6.154, 6.411, 11.116], [7.964, 3.548, 10.072], [8.321, 7.467, 12.355], [8.246, 1.367, 5.482], [3.404, 1.099, 12.042], [8.867, 2.793, 7.682], [0.032, 2.88, 12.996], [2.251, 5.004, 8.556], [7.91, 5.144, 8.006], [2.418, 5.799, 14.288], [3.472, 9.816, 8.037], [0.118, 9.541, 9.496], [4.388, 0.759, 19.748], [3.13, 7.569, 18.285], [1.443, 9.48, 23.94], [5.666, 9.567, 20.046], [7.633, 9.06, 16.476], [3.152, 2.572, 20.178], [8.408, 5.89, 20.272], [6.685, 5.982, 23.943], [3.134, 9.495, 20.205], [5.595, 8.266, 17.937], [1.757, 7.73, 22.123], [9.5, 9.485, 23.89], [9.497, 5.989, 23.897], [0.32, 2.332, 19.341], [1.792, 10.03, 15.953], [5.538, 0.732, 23.511], [4.288, 4.239, 21.93], [8.13, 5.986, 22.421], [0.28, 9.619, 19.54], [4.502, 7.883, 19.754], [4.287, 0.732, 21.925], [7.013, 4.234, 22.127], [7.09, 5.858, 18.557], [7.012, 0.734, 22.127], [3.13, 5.919, 20.335], [4.243, 5.992, 23.888], [0.405, 5.988, 20.181], [0.576, 4.596, 18.037], [5.542, 4.234, 23.515], [7.061, 2.438, 18.737], [7.012, 7.734, 22.129], [4.417, 4.193, 19.856], [1.761, 0.732, 22.123], [9.54, 0.734, 21.937], [9.499, 2.484, 23.892], [6.686, 9.484, 23.943], [1.758, 4.236, 22.117], [2.875, 9.482, 22.407], [4.244, 9.485, 23.88], [9.712, 0.757, 19.872], [6.105, 8.026, 15.876], [0.295, 0.732, 23.518], [9.539, 4.236, 21.938], [5.537, 7.733, 23.515], [5.678, 2.441, 20.165], [0.296, 4.233, 23.518], [8.357, 9.473, 20.25], [0.293, 7.731, 23.521], [5.154, 9.691, 15.362], [1.442, 5.979, 23.941], [6.314, 6.112, 16.664], [1.442, 2.486, 23.934], [3.275, 4.58, 18.112], [8.4, 2.495, 20.303], [4.835, 4.363, 16.394], [2.878, 5.984, 22.41], [8.128, 9.484, 22.419], [4.245, 2.484, 23.879], [9.809, 4.231, 19.732], [6.686, 2.483, 23.939], [3.075, 0.746, 18.12], [4.238, 2.441, 11.914], [8.13, 2.483, 22.417], [9.716, 7.708, 19.783], [2.877, 2.485, 22.405], [5.604, 6.086, 19.836], [5.892, 0.815, 18.182], [9.54, 7.731, 21.937], [8.323, 4.191, 18.318], [1.85, 6.038, 18.746], [7.097, 9.546, 18.526], [4.287, 7.732, 21.927], [0.486, 7.486, 18.093], [0.675, 2.478, 15.683], [9.381, 0.344, 15.691], [9.817, 6.46, 15.973], [5.797, 4.031, 18.267], [1.68, 9.098, 13.844], [8.455, 0.794, 18.262], [6.18, 3.248, 11.197], [7.551, 1.663, 14.5], [1.9, 9.323, 18.121], [6.16, 0.235, 13.583], [10.078, 8.396, 14.316], [1.887, 2.815, 17.694], [1.308, 3.382, 10.641], [7.993, 9.715, 13.677], [3.719, 2.721, 16.26], [8.219, 7.585, 18.438], [3.658, 0.627, 15.88], [2.842, 5.782, 12.715]]}, "structure_after_r2SCAN": {"cell_angstrom": [10.5, 10.5, 29.0], "elements": "O O O O Si Si O Si Si Si Si O O Si O O O O Si O O O Si O O O Si Si O Si Si Si Si O O O O Si O O O Si O Si O O O O Si O O O O O O Si Si O Si O O O O O Si O O O O Si O O Hf O O O O O O O O O O O O O O Hf O Hf O Hf O O Hf O O O O O Hf Hf O Hf O O O O O Hf O Hf Hf Hf O Hf O Hf O Hf O O O O O O Hf Hf Hf O Hf O O O Hf Hf Hf O O O O Hf Hf O O O Ba Ba O Ho O Ho O Ho Ho O Ho O O O O Ho O", "tags": "1110011010111111010010010010010001010111011110111000001101001110101001011121111211222112221122121211212122222221122212121212111222121121211211121111111111111111111", "positions_angstrom": [[3.822, 5.238, 14.79], [10.267, 9.342, 12.004], [1.115, 4.567, 14.408], [1.158, 9.436, 7.135], [10.282, 9.322, 7.941], [6.656, 7.444, 12.132], [4.125, 0.79, 13.294], [3.871, 9.848, 6.449], [0.234, 3.196, 14.457], [7.702, 5.45, 6.4], [4.304, 0.068, 9.229], [3.724, 6.891, 10.322], [1.191, 6.196, 10.565], [9.111, 8.544, 12.881], [2.352, 8.258, 11.987], [9.157, 3.482, 14.934], [6.388, 6.367, 6.201], [2.006, 1.429, 12.13], [8.786, 3.986, 8.793], [4.925, 8.612, 6.279], [10.224, 4.66, 8.98], [4.45, 1.598, 8.77], [5.206, 7.167, 6.962], [6.534, 0.967, 11.578], [5.641, 7.363, 8.527], [8.546, 9.056, 5.361], [2.478, 6.814, 11.357], [4.771, 2.083, 7.257], [7.656, 3.997, 5.666], [1.123, 4.827, 9.706], [1.164, 9.407, 5.523], [3.706, 4.853, 7.857], [9.131, 0.048, 5.764], [4.868, 4.931, 9.056], [3.899, 6.18, 6.921], [6.88, 3.97, 13.437], [9.299, 10.493, 7.393], [7.545, 3.046, 14.6], [3.705, 0.135, 10.718], [6.106, 7.483, 13.65], [9.624, 7.906, 7.48], [9.883, 10.196, 10.658], [10.274, 1.253, 10.778], [6.76, 10.174, 10.637], [5.861, 10.063, 9.308], [0.422, 7.996, 5.115], [8.319, 9.986, 10.308], [6.746, 3.212, 16.056], [5.129, 6.4, 9.74], [3.931, 3.467, 7.025], [6.352, 2.299, 7.125], [4.395, 0.877, 6.214], [0.125, 0.099, 5.057], [2.744, 9.601, 5.264], [1.876, 6.918, 14.902], [0.758, 2.272, 11.571], [9.46, 7.758, 5.845], [6.214, 8.94, 11.599], [7.792, 2.586, 6.471], [8.871, 6.288, 5.624], [6.137, 6.322, 11.043], [8.023, 3.56, 10.124], [8.293, 7.356, 12.125], [8.246, 1.367, 5.482], [3.614, 1.347, 11.845], [8.867, 2.793, 7.682], [-0.027, 2.69, 12.938], [2.251, 5.004, 8.556], [7.91, 5.144, 8.006], [2.4, 5.599, 14.143], [3.472, 9.816, 8.037], [0.174, 9.463, 9.48], [4.276, 0.88, 19.296], [3.101, 7.692, 17.822], [1.27, 9.632, 23.502], [5.481, 9.677, 19.565], [7.094, 9.283, 15.975], [2.979, 2.732, 19.698], [8.251, 6.141, 19.86], [6.512, 6.134, 23.504], [2.962, 9.6, 19.794], [5.704, 7.987, 17.783], [1.584, 7.882, 21.685], [9.327, 9.637, 23.452], [9.324, 6.141, 23.459], [0.205, 2.457, 18.99], [1.548, 9.982, 15.598], [5.364, 0.884, 23.073], [4.114, 4.392, 21.492], [7.956, 6.138, 21.982], [0.122, 9.773, 19.06], [4.341, 7.944, 19.398], [4.114, 0.884, 21.486], [6.84, 4.386, 21.689], [6.927, 6.136, 18.246], [6.839, 0.886, 21.688], [2.96, 6.085, 19.893], [4.07, 6.144, 23.45], [0.273, 6.117, 19.698], [0.572, 4.635, 17.627], [5.368, 4.386, 23.076], [6.955, 2.591, 18.147], [6.838, 7.886, 21.691], [4.345, 4.353, 19.471], [1.587, 0.884, 21.684], [9.366, 0.886, 21.498], [9.326, 2.636, 23.453], [6.513, 9.636, 23.504], [1.585, 4.388, 21.679], [2.702, 9.634, 21.968], [4.071, 9.637, 23.441], [9.543, 0.908, 19.434], [5.721, 7.935, 15.634], [0.122, 0.884, 23.079], [9.366, 4.388, 21.499], [5.364, 7.885, 23.077], [5.505, 2.556, 19.625], [0.122, 4.385, 23.08], [8.186, 9.613, 19.803], [0.12, 7.883, 23.083], [4.51, 9.446, 15.163], [1.268, 6.131, 23.503], [6.329, 6.032, 16.192], [1.269, 2.638, 23.496], [3.298, 4.729, 17.671], [8.236, 2.647, 19.814], [4.898, 4.329, 16.129], [2.705, 6.136, 21.971], [7.954, 9.636, 21.98], [4.072, 2.637, 23.44], [9.706, 4.348, 19.299], [6.513, 2.636, 23.5], [2.963, 0.804, 17.692], [4.314, 2.712, 11.477], [7.956, 2.636, 21.979], [9.621, 7.857, 19.324], [2.703, 2.637, 21.966], [5.473, 6.2, 19.634], [5.794, 0.898, 17.769], [9.367, 7.883, 21.498], [8.308, 4.475, 17.898], [1.755, 6.164, 18.256], [6.938, 9.678, 18.106], [4.114, 7.884, 21.488], [0.43, 7.605, 17.664], [0.933, 2.203, 15.518], [9.368, 0.169, 15.448], [9.532, 6.121, 15.8], [5.786, 4.326, 18.037], [1.507, 8.677, 13.85], [8.341, 0.899, 17.792], [6.402, 3.193, 11.458], [7.449, 1.469, 14.314], [1.807, 9.41, 17.75], [6.15, -0.11, 13.624], [9.962, 8.025, 14.14], [1.95, 2.868, 17.545], [1.259, 3.509, 10.671], [8.145, 9.688, 13.363], [3.825, 2.722, 16.061], [8.253, 7.758, 17.865], [3.282, 0.758, 15.354], [2.698, 5.72, 12.561]]}, "notes_on_the_results": {"known_limit": "Where our DFT code holds a lanthanide's 4f shell in the core, it uses pslibrary's PAW files with an added f projector. That projector was set by agreement with VASP, so a repeat in VASP isn't wholly independent. "}, "run_times": ["melt and quench of 2 cells with the learned potential PET-MAD, 64 runs (163 atoms): 2,783 to 5,676 s each on 4 vCPUs (AMD EPYC, Intel Xeon).", "r²SCAN relaxation in our DFT code, 128 runs (163 atoms): 131 to 1,271 s each on 16 vCPUs (AMD EPYC, Intel Xeon).", "HSE06 single point in our DFT code, 4 runs (163 atoms): 660 to 1,453 s each on 16 vCPUs (Intel Xeon)."]}